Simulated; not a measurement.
{"formula": "Na2Hg(HF2)F4", "space_group": "Pnnm", "property": "relaxed structure and formation energy", "method": {"name": "r²SCAN", "program": "dft", "known_error": "On oxides and halides in our tests, it missed measured formation enthalpies by 0.07 eV per atom and volumes by 1% on average. Its competing phases and elements may have used any of our builds. Put on one zero, their energies agreed within 0.13 meV per atom in nine of ten, but about one magnetic run in fifty ended in another state."}, "notes": ["A learned potential took the relaxation's first steps, and DFT finished it. No distortion of lower symmetry was looked for, except any that an order of spins or orbitals brings, so the crystal may be unstable against one.", "The values with spin–orbit coupling rest on a further run, with no atom moved and the spins started along c. All the others leave it out.", "The hull is built from a list of measured and predicted phases of these elements, in the same method. Most of those were relaxed by a learned potential and then loosely by DFT, which in a few left the potential's cell as it was.", "A label such as F1 counts that element's sites, in the structure's order.", "The formation energy is relative to bcc Na, solid Hg, H₂ molecules and F₂ molecules.", "Our list of phases has no other structure of this formula, so none was compared.", "r²SCAN can choose the wrong magnetic order, or give one to a crystal that really has none."], "caution": "Some of these results are doubtful; see the notes after them.", "values": {"formation_energy_eV_per_atom": -2.059, "energy_above_hull_meV_per_atom": 40, "cohesive_energy_eV_per_atom": 3.08, "band_gap_eV": 0.95, "gap_is_direct": false, "least_direct_gap_eV": 1.92, "density_g_per_cm3": 4.53, "volume_Å3_per_atom": 13.27, "magnetic_order": "ferromagnetic", "kind_of_order_is_decided_in_this_method": false, "net_moment_μB_per_formula_unit": 1.0, "formation_energy_with_spin_orbit_eV_per_atom": -2.065, "band_gap_with_spin_orbit_eV": 0.92, "dimensions_of_bonding": 3, "is_polar": false, "nearest_neighbours_Å": {"H–F": 1.14, "Hg–F": 2.05, "Na–F": 2.27}, "neighbours": {"Na": "6 F (2 at 2.27, 2 at 2.28 and 2 at 2.29 Å) [NaF₆ octahedron, angles 78 to 103°]", "Hg": "6 F (4 at 2.05 and 2 at 2.71 Å) [HgF₄ square, angles 85 to 95°]", "H": "2 F at 1.14 Å (180° apart)", "F1": "1 H at 1.14 Å, 2 Na at 2.29 Å (Na–F–Na 102°) and 1 Hg at 2.71 Å", "F2": "1 Hg at 2.05 Å and 2 Na at 2.27 and 2.28 Å"}, "shortest_distances_of_other_pairs_Å": {"Na–Hg": 3.5, "Na–Na": 3.56}, "lowest_mixture_of_other_formulas": [{"formula": "NaHgF4", "space_group": "I4/mcm", "share_of_atoms": 0.6, "formation_energy_eV_per_atom": -1.907, "structure_is_by_analogy": true}, {"formula": "NaHF2", "space_group": "R-3m", "share_of_atoms": 0.4, "formation_energy_eV_per_atom": -2.387, "structure_is_from": "the Materials Project"}], "energy_above_that_mixture_meV_per_atom": 40}, "structure": {"cell": {"a": 4.48, "b": 6.035, "c": 9.816}, "sites": [["Na", "4e", 0, 0, 0.1815], ["Hg", "2c", 0, 0.5, 0], ["H", "2d", 0, 0.5, 0.5], ["F", "4g", 0.2881, 0.106, 0], ["F", "8h", 0.2204, 0.6619, 0.1533]], "relaxed_in": "r²SCAN", "before_relaxation": {"source": "a calculated one from the Alexandria database", "space_group": "Pnnm", "cell": {"a": 4.576, "b": 6.205, "c": 10.005}, "sites": [["Na", "4e", 0, 0, 0.1807], ["Hg", "2c", 0, 0.5, 0], ["H", "2d", 0, 0.5, 0.5], ["F", "4g", 0.2891, 0.1028, 0], ["F", "8h", 0.2172, 0.6612, 0.1542]]}}, "notes_on_the_results": {"notes": ["The lowest orders that were compared lie within 1 meV per magnetic atom of each other, so in this method the crystal would order only below about 10 K, if at all, unless other pairs of spins couple more strongly.", "Through its 6 F, Na shares edges with 1 Na and 2 Hg, and corners with 4 Na (Na–F–Na 122°) and 2 Hg. Through its 6 F, Hg shares edges with 4 Na, and corners with 4 Na.", "The magnetic order is undecided, since the lowest states are too close to rank with confidence.", "The gap depends on the order: in r²SCAN and on the same k-points, another state, with opposed spins and no net moment, has a gap that is 0.07 eV wider.", "The band gap runs from the top of the valence bands at Γ in the majority spin to the bottom of the conduction bands at Γ in the other. The least direct gap within one spin lies at the zone-boundary point k = (0.5, 0.5, 0.5). Here k is in the reciprocal axes of the conventional cell.", "At its size, the gap in r²SCAN is typically 20 to 40% too narrow, by our tests, and can be under half the real one."]}, "run_times": {"relaxation_and_ground_state": ["The learned potential PET-MAD, first guess at the structure, which DFT may not use (20 atoms): 15 s on 4 vCPUs (AMD EPYC).", "r²SCAN single point, 6 runs (20 atoms): from 7 s (48 k-points, light settings) to 35 s (36 k-points, spin-polarised) on 4 vCPUs (Intel Xeon), summing to 1.7 min.", "r²SCAN single point, 8 runs (spin-polarised): from 8 s (40 atoms, 30 k-points, light settings) to 43 s (40 atoms, 72 k-points) on 16 vCPUs, summing to 2.4 min.", "r²SCAN relaxation (20 atoms, 105 k-points, spin-polarised, 6 steps): 17 s on 16 vCPUs (Intel Xeon).", "r²SCAN single point with band energies, 3 runs (20 atoms, spin-polarised): from 8 s (48 k-points, bands at 14 k-points) to 35 s (144 k-points, bands at 109 k-points) on 16 vCPUs (Intel Xeon), summing to 62 s.", "r²SCAN+SOC single point with band energies (20 atoms, 48 k-points, bands at 14 k-points): 34 s on 16 vCPUs (Intel Xeon).", "Together these used 76 vCPU-minutes."]}}